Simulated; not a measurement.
{"formula": "In2GeTe4", "space_group": "I-42m", "property": "dielectric response", "method": {"name": "r²SCAN perturbation theory for the field, and r²SCAN+rVV10 finite displacements for the vibrations, at 0 K", "program": "dft", "known_error": "In our tests against measurements, in r²SCAN, electronic permittivities were typically 5% off (81 crystals)."}, "notes": ["HSE06, or a U, can also open a gap in a crystal that is really a metal, and an insulator's response then doesn't apply to it."], "caution": "The crystal's structure or ground state is in some doubt; see the notes after the results.", "structure": {"cell": {"a": 6.245, "c": 12.823}, "sites": [["In", "4d", 0, 0.5, 0.25], ["Ge", "2a", 0, 0, 0], ["Te", "8i", 0.2165, 0.2165, 0.3846]], "relaxed_in": "r²SCAN+rVV10", "starting_structure": "a calculated one from the Alexandria database"}, "values": {"static_permittivity": null, "electronic_permittivity": null, "ionic_permittivity": null, "refractive_index": null, "principal_refractive_indices": null, "birefringence": null, "reflectance_below_the_gap": null, "electronic_polarisability_Å3_per_formula_unit": null, "static_permittivity_tensor": null, "electronic_permittivity_tensor": null, "born_charges_e": null, "infrared_active_frequencies_cm-1": null, "permittivity_that_each_adds": null, "other_optical_frequencies_cm-1": null, "highest_polar_longitudinal_frequency_cm-1": null}, "ground_state": {"method": "r²SCAN+rVV10", "program": "dft", "energy_above_hull_meV_per_atom": 114, "magnetic_order": "none"}, "notes_on_the_results": {"notes": ["No permittivity is given. In r²SCAN+rVV10 the crystal has no gap, so it screens a steady field completely.", "The crystal has no gap in r²SCAN+rVV10, and a separate run found one of 0.27 eV in HSE06. Band gap in HSE06, with spin–orbit coupling: 0.28 eV, against 0.27 eV without it. With it the least direct gap is 1.21 eV.", "The remaining notes are on the crystal's structure and ground state.", "The ground state's bands, in r²SCAN+rVV10, touch or overlap only slightly, and that functional can close a real gap."]}}